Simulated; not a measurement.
{"formula": "C30H34", "space_group": "P-1", "property": "electric field gradients and quadrupole couplings", "method": {"name": "r²SCAN+rVV10", "program": "dft", "known_error": "In our tests on 74 crystals, 83 quadrupole couplings of various elements lay typically 10% from the measured ones, and within 25% four times in five, though small ones can be far off."}, "notes": ["The gradients are for atoms at rest. Vzz is the tensor's principal value of largest size. A coupling is the size of eQVzz/h, for the isotope's tabulated quadrupole moment Q (Stone, IAEA, INDC(NDS)-0833, 2021). A site's number counts its element's sites in the structure's order.", "Our tests had no ²H. Where water or a CH₃, NH₃ or NH₄ group turns, a measured coupling is an average, and can be far smaller."], "caution": "Some of these results are doubtful; see the notes after them.", "structure": {"cell": {"a": 4.638, "b": 10.174, "c": 11.679, "alpha": 84.05, "beta": 80.97, "gamma": 86.05}, "sites": [["C", "2i", 0.0194, 0.2803, 0.2042], ["C", "2i", 0.0326, 0.0305, 0.733], ["C", "2i", 0.0757, 0.5396, 0.6553], ["C", "2i", 0.1243, 0.8132, 0.8561], ["C", "2i", 0.1233, 0.1638, 0.5376], ["C", "2i", 0.1545, 0.9467, 0.8282], ["C", "2i", 0.1965, 0.6561, 0.7008], ["C", "2i", 0.2603, 0.0712, 0.6275], ["C", "2i", 0.278, 0.7712, 0.9551], ["C", "2i", 0.3142, 0.6532, 0.0208], ["C", "2i", 0.3289, 0.9942, 0.9084], ["C", "2i", 0.4032, 0.8845, 0.9839], ["C", "2i", 0.3899, 0.243, 0.8606], ["C", "2i", 0.43, 0.1176, 0.9246], ["C", "2i", 0.4835, 0.6479, 0.1129], ["H", "2i", 0.0182, 0.462, 0.7257], ["H", "2i", 0.0534, 0.8831, 0.492], ["H", "2i", 0.0781, 0.8797, 0.233], ["H", "2i", 0.0291, 0.2545, 0.5747], ["H", "2i", 0.1217, 0.4302, 0.3832], ["H", "2i", 0.1365, 0.0219, 0.2966], ["H", "2i", 0.1117, 0.3589, 0.1402], ["H", "2i", 0.204, 0.2306, 0.2423], ["H", "2i", 0.2349, 0.4962, 0.5884], ["H", "2i", 0.218, 0.564, 1.0042], ["H", "2i", 0.2583, 0.7322, 0.6293], ["H", "2i", 0.2819, 0.1923, 0.461], ["H", "2i", 0.2598, 0.2531, 0.7906], ["H", "2i", 0.3596, 0.9819, 0.5891], ["H", "2i", 0.3979, 0.6242, 0.736], ["H", "2i", 0.4387, 0.1185, 0.6556], ["H", "2i", 0.5144, 0.5539, 0.1636]], "relaxed_in": "r²SCAN+rVV10", "starting_structure": "a measured one from the Crystallography Open Database"}, "values": {"sites": {"C1": {"Vzz_1e21_V_per_m2": -0.54, "asymmetry": 0.59}, "C2": {"Vzz_1e21_V_per_m2": -0.57, "asymmetry": 0.55}, "C3": {"Vzz_1e21_V_per_m2": 0.37, "asymmetry": 0.24}, "C4": {"Vzz_1e21_V_per_m2": 1.9, "asymmetry": 0.64}, "C5": {"Vzz_1e21_V_per_m2": 0.35, "asymmetry": 0.15}, "C6": {"Vzz_1e21_V_per_m2": 2.01, "asymmetry": 0.64}, "C7": {"Vzz_1e21_V_per_m2": -0.56, "asymmetry": 0.89}, "C8": {"Vzz_1e21_V_per_m2": -0.56, "asymmetry": 0.81}, "C9": {"Vzz_1e21_V_per_m2": 2.91, "asymmetry": 0.27}, "C10": {"Vzz_1e21_V_per_m2": 3.03, "asymmetry": 0.26}, "C11": {"Vzz_1e21_V_per_m2": 2.62, "asymmetry": 0.28}, "C12": {"Vzz_1e21_V_per_m2": 2.02, "asymmetry": 0.11}, "C13": {"Vzz_1e21_V_per_m2": 2.83, "asymmetry": 0.23}, "C14": {"Vzz_1e21_V_per_m2": 2.84, "asymmetry": 0.1}, "C15": {"Vzz_1e21_V_per_m2": 2.67, "asymmetry": 0.24}, "H1": {"Vzz_1e21_V_per_m2": 2.78, "asymmetry": 0.02, "Vzz_axis": "towards a neighbouring C", "isotope": "2H", "quadrupole_coupling_size_MHz": 0.192, "highest_NQR_line_MHz": 0.145}, "H2": {"Vzz_1e21_V_per_m2": 2.8, "asymmetry": 0.03, "Vzz_axis": "towards a neighbouring C", "isotope": "2H", "quadrupole_coupling_size_MHz": 0.194, "highest_NQR_line_MHz": 0.147}, "H3": {"Vzz_1e21_V_per_m2": 2.69, "asymmetry": 0.01, "Vzz_axis": "towards a neighbouring C", "isotope": "2H", "quadrupole_coupling_size_MHz": 0.186, "highest_NQR_line_MHz": 0.14}, "H4": {"Vzz_1e21_V_per_m2": 2.78, "asymmetry": 0.02, "Vzz_axis": "towards a neighbouring C", "isotope": "2H", "quadrupole_coupling_size_MHz": 0.192, "highest_NQR_line_MHz": 0.145}, "H5": {"Vzz_1e21_V_per_m2": 2.81, "asymmetry": 0.02, "Vzz_axis": "towards a neighbouring C", "isotope": "2H", "quadrupole_coupling_size_MHz": 0.194, "highest_NQR_line_MHz": 0.146}, "H6": {"Vzz_1e21_V_per_m2": 2.73, "asymmetry": 0.03, "Vzz_axis": "towards a neighbouring C", "isotope": "2H", "quadrupole_coupling_size_MHz": 0.188, "highest_NQR_line_MHz": 0.143}, "H7": {"Vzz_1e21_V_per_m2": 2.72, "asymmetry": 0.02, "Vzz_axis": "towards a neighbouring C", "isotope": "2H", "quadrupole_coupling_size_MHz": 0.188, "highest_NQR_line_MHz": 0.142}, "H8": {"Vzz_1e21_V_per_m2": 2.73, "asymmetry": 0.02, "Vzz_axis": "towards a neighbouring C", "isotope": "2H", "quadrupole_coupling_size_MHz": 0.188, "highest_NQR_line_MHz": 0.142}, "H9": {"Vzz_1e21_V_per_m2": 2.82, "asymmetry": 0.02, "Vzz_axis": "towards a neighbouring C", "isotope": "2H", "quadrupole_coupling_size_MHz": 0.195, "highest_NQR_line_MHz": 0.147}, "H10": {"Vzz_1e21_V_per_m2": 2.88, "asymmetry": 0.05, "Vzz_axis": "towards a neighbouring C", "isotope": "2H", "quadrupole_coupling_size_MHz": 0.199, "highest_NQR_line_MHz": 0.152}, "H11": {"Vzz_1e21_V_per_m2": 2.76, "asymmetry": 0.02, "Vzz_axis": "towards a neighbouring C", "isotope": "2H", "quadrupole_coupling_size_MHz": 0.191, "highest_NQR_line_MHz": 0.144}, "H12": {"Vzz_1e21_V_per_m2": 2.82, "asymmetry": 0.02, "Vzz_axis": "towards a neighbouring C", "isotope": "2H", "quadrupole_coupling_size_MHz": 0.195, "highest_NQR_line_MHz": 0.147}, "H13": {"Vzz_1e21_V_per_m2": 2.93, "asymmetry": 0.07, "Vzz_axis": "towards a neighbouring C", "isotope": "2H", "quadrupole_coupling_size_MHz": 0.203, "highest_NQR_line_MHz": 0.155}, "H14": {"Vzz_1e21_V_per_m2": 2.76, "asymmetry": 0.02, "Vzz_axis": "towards a neighbouring C", "isotope": "2H", "quadrupole_coupling_size_MHz": 0.19, "highest_NQR_line_MHz": 0.144}, "H15": {"Vzz_1e21_V_per_m2": 2.75, "asymmetry": 0.02, "Vzz_axis": "towards a neighbouring C", "isotope": "2H", "quadrupole_coupling_size_MHz": 0.19, "highest_NQR_line_MHz": 0.143}, "H16": {"Vzz_1e21_V_per_m2": 2.73, "asymmetry": 0.02, "Vzz_axis": "towards a neighbouring C", "isotope": "2H", "quadrupole_coupling_size_MHz": 0.189, "highest_NQR_line_MHz": 0.142}, "H17": {"Vzz_1e21_V_per_m2": 2.91, "asymmetry": 0.06, "Vzz_axis": "towards a neighbouring C", "isotope": "2H", "quadrupole_coupling_size_MHz": 0.201, "highest_NQR_line_MHz": 0.154}}}, "ground_state": {"method": "r²SCAN+rVV10", "program": "dft", "energy_above_hull_meV_per_atom": 104, "magnetic_order": "none"}, "notes_on_the_results": {"notes": ["Where the asymmetry is near 1, Vzz's sign and axis say little.", "The remaining notes are on the crystal's structure and ground state.", "Its volume ends 9% smaller than in the measured structure from which it began. The calculation leaves out thermal and zero-point expansion.", "In our tests on crystals of molecules, so narrow a gap in r²SCAN+rVV10 was typically 25 to 40% narrower than HSE06's, which may itself be too narrow."]}, "run_times": {"this_property": ["r²SCAN+rVV10 single point with electric field gradients (64 atoms, 84 k-points): 21 s on 16 vCPUs (AMD EPYC)."]}}